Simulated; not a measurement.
{"formula": "HfNb3C4", "space_group": "Pm-3m", "property": "orbital make-up of the electronic states", "method": {"name": "r²SCAN, with Löwdin's projections of the states", "program": "our DFT code", "known_error": "In our tests on 61 crystals, our DFT code and VASP agreed within 0.05 eV on a centre and 1 point on a share nine times in ten, but another choice of orbitals often changes a share by 10 to 60% of itself, and typically moves a centre by 0.1 eV, or by 0.3 for an early metal's d and 0.7 for a metal's p."}, "notes": ["Our DFT code projects the states on free atoms' orbitals, made orthogonal by Löwdin's method, and our own script averages over energy, so counts and shares are approximate.", "A shell's centre is the mean energy of the middle 80% of its filled states, over all its element's atoms, and its marks are the means around their 10% and 90% points. Its count includes its share of the bonds, so a formally empty shell has one too.", "Energies are from the Fermi level, and states are counted down to −17 eV. A shell may have gaps between its marks, so its centre is a mean and needn't be a level. Weight in a distant band can pull a mark far out, and the centre too.", "Densities of states are of both spins, and are converged to about 5%, except beside narrow peaks and in dips. Those at the Fermi level are averaged over about 0.1 eV, so beside a steep edge they take in its tail.", "The rest of the states lies in shells that aren't named, such as most elements' outer s, or in no orbital, as between the atoms. Most metals' empty p shells aren't projected on, so their neighbours' counts and shares take in part of that weight.", "These states are calculated without spin–orbit coupling, which would split Hf 5d."], "values": {"filled_shells": {"Hf 5d": {"electrons_per_atom": 2.9, "centre_eV": null, "lower_mark_eV": null, "upper_mark_eV": -1.8}, "Nb 4d": {"electrons_per_atom": 3.8, "centre_eV": null, "lower_mark_eV": null, "upper_mark_eV": -1.1}, "C 2p": {"electrons_per_atom": 3.3, "centre_eV": -4.23, "lower_mark_eV": -6.1, "upper_mark_eV": -1.8}}, "states_at_the_fermi_level_per_eV_per_atom": 0.31, "mean_states_per_eV_per_atom_in_ranges_from_the_fermi_level": {"−1.5 to 0 eV": 0.25, "−0.3 to 0 eV": 0.31, "0 to 0.3 eV": 0.34, "0 to 1.5 eV": 0.42}, "shares_at_the_fermi_level_percent": {"Nb 4d": 62, "C 2p": 25, "Hf 5d": 9, "the rest": 4}, "states_at_the_fermi_level_per_eV_per_atom_of_its_element": {"Hf 5d": 0.22, "Nb 4d": 0.52, "C 2p": 0.16}}, "structure": {"cell": {"a": 4.518}, "sites": [["Hf", "1a", 0, 0, 0], ["Nb", "3c", 0, 0.5, 0.5], ["C", "1b", 0.5, 0.5, 0.5], ["C", "3d", 0.5, 0, 0]], "relaxed_in": "r²SCAN", "starting_structure": "a calculated one from the Alexandria database"}, "ground_state": {"method": "r²SCAN", "program": "our DFT code", "energy_above_hull_meV_per_atom": 12, "magnetic_order": "none"}, "notes_on_the_results": {"notes": ["Part of Hf 5d lies far down, among the s bands, which pull its lower mark down to −11.7 eV, and can pull its centre too, which comes out at −4.97 eV, so neither is given as a value.", "Part of Nb 4d lies far down, among the s bands, which pull its lower mark down to −10.0 eV, and can pull its centre too, which comes out at −4.50 eV, so neither is given as a value.", "Within 1.5 eV of the Fermi level the density of states, per eV and atom and averaged over about 0.1 eV, is highest (0.58) at +1.45 eV. Within 1.5 eV of the Fermi level it is lowest (0.13) at the lower end of that range."]}, "run_times": {"this_property": ["Our DFT code, r²SCAN single point with density of states (8 atoms, 8×8×8 k-mesh, 15×15×15 k-mesh for the density of states): 14 s on 4 vCPUs (AMD EPYC)."]}}